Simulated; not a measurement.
{"material": "amorphous SiO₂/largely crystalline HfO₂ with an oxide layer of 75% P and 25% Al", "family": "dipole layers between amorphous silica and largely crystalline hafnia", "design": {"dopant": "P", "codopant": "Al", "share": 25}, "added_cations_1e14_per_cm2": {"Al": 1.81, "P": 5.44}, "method": "Learned potentials made this structure. NEP89 quenched the two films, and PET-MAD relaxed them, and then, with every mass set to 25 u, melted the middle of the stack at 5000 K, held it at 3200 K for 4.5 ps, cooled it to 1400 K in 9 ps and then to 100 K, and relaxed it. r²SCAN at 500 eV (PAW, Γ point, dipole correction) then relaxed it for up to 12 steps, towards 0.12 eV/Å. Atoms tagged 0 stayed where the potentials put them, and those tagged 2 moved as one body. The undoped stacks' and crystalline oxides' values were calculated beforehand in the DFT code, with the same PAW files. A threshold shift is the vacuum step of a blank, which is the same stack with a layer of HfO₂, less this stack's. In trials with P alone, no chain of bonds joined the silica to the hafnia in 3 of 16 cells. The shift of such a cell is that of two separate faces with the oxide between them, and not of a bonded gate stack.", "check_against_measurements": "This method missed its check: for six elements, differences between mean shifts were 0.32 V off, where 0.25 was allowed and predicting no change gives 0.44. That supports a large change's direction, and not its size. The other quantities are unchecked. Measured with Al alone, in other stacks: +40 mV for each 10¹⁴/cm² (Suarez-Segovia et al., IEEE Electron Device Letters), and +0.12 V for 0.56 nm of its oxide (Zheng et al., IEEE Transactions on Electron Devices, 2022). No measured shift was compared for P.", "limits": "There is no silicon channel, gate metal or fixed charge, and the layer was put at the interface by hand. The potentials have no explicit long-range electrostatics. PET-MAD's energies favour large dipoles more than r²SCAN's do, so it probably exaggerates differences between layers. The slab's free faces can set its gap. The melt's height is fixed by an assumed volume for each oxide, which the added thickness mostly repeats.", "note": "This is one small glass. Its step scatters from glass to glass by 0.6 to 1.2 V, depending on the layer, so only the mean of many is a prediction. A state's shares are as the DFT code divides it among the atoms, and another division would give other shares.", "zero_of_the_shifts": "The blank only adds HfO₂ to HfO₂, which should shift nothing, yet its vacuum step lies 0.26 ± 0.05 V from that of the stack with no layer, for an unknown cause. So the zero of these shifts is unsure by about that much, and those from the blank were mostly more negative than the measured ones.", "threshold_shift_of_all_cells_V": {"mean": -0.291, "standard_error": 0.093, "cells": 126, "mean_from_the_stack_with_no_layer": -0.027}, "r2SCAN": {"vacuum_step_hafnia_less_silica_eV": -2.222, "slab_gap_eV": 3.735, "highest_filled_state_shares": {"O": 0.95, "Si": 0.0, "Hf": 0.04, "P": 0.01, "Al": 0.0}, "lowest_empty_state_shares": {"O": 0.43, "Si": 0.0, "Hf": 0.57, "P": 0.0, "Al": 0.0}, "threshold_shift_V": 0.547, "largest_force_left_eV_per_angstrom": 0.16, "dopants": {"Al": {"effective_coordination_number": 4.43, "oxygen_bond_angstrom": 1.823, "share_of_its_oxygens_on_Si": 0.11, "share_of_its_oxygens_on_Hf": 0.67}, "P": {"effective_coordination_number": 3.96, "oxygen_bond_angstrom": 1.539, "share_of_its_oxygens_on_Si": 0.04, "share_of_its_oxygens_on_Hf": 0.83}}, "Si_O_Si_bridges": 46, "oxygens_on_one_Si": 4, "O_O_bonds": 0}, "structure_from_the_learned_potentials": {"cell_angstrom": [10.5, 10.5, 30.0], "elements": "O O O Si O O O Si Si Si O O O O Si O O O O O O O O O O Si Si O O O Si Si O Si O O Si O O O Si Si Si O Si O O Si O O O O O O O O Si O Si O O Si Si O Si O Si Si O Si O O O Hf O O Hf O O Hf O O O Hf O O Hf Hf Hf O O Hf Hf O O O Hf Hf O O O O O O O Hf O Hf Hf Hf O O O O O O O Hf O O Hf O O Hf O Hf O O O Hf Hf O Hf O O O O O O O O Hf Hf O O P O O P O O O O O O O O P O P O P Al O O O O O P Al", "tags": "10011101101011011000001010011010111000100000101001110010001011000011011122122111111212222111221121222212211112121222111122112111111121211222212111111111111111111111111111", "positions_angstrom": [[9.316, 0.988, 13.051], [8.244, 7.063, 5.131], [1.873, 1.411, 6.95], [3.799, 5.888, 10.65], [8.158, 9.462, 12.24], [2.342, 6.295, 10.128], [1.326, 9.439, 7.22], [6.538, 6.255, 10.36], [10.186, 2.849, 9.523], [7.905, 9.722, 8.427], [7.846, 2.983, 12.05], [9.821, 8.393, 6.41], [7.332, 7.437, 11.052], [2.554, 3.514, 12.597], [4.308, 3.884, 6.34], [1.946, 1.154, 11.575], [5.952, 2.945, 9.984], [9.495, 9.501, 8.756], [7.973, 9.884, 5.216], [5.726, 4.216, 5.616], [7.394, 2.097, 5.484], [3.8, 10.243, 7.445], [0.058, 3.091, 12.424], [7.485, 3.846, 7.533], [7.321, 5.942, 9.029], [7.238, 3.66, 5.92], [0.405, 1.994, 6.7], [1.175, 3.168, 10.123], [6.493, 5.068, 11.433], [1.698, 5.361, 7.686], [4.155, 8.301, 12.296], [2.68, 9.256, 8.067], [3.868, 4.279, 10.443], [1.786, 10.083, 11.143], [9.46, 1.773, 10.493], [7.784, 0.582, 7.546], [1.443, 4.853, 6.156], [3.001, 4.612, 5.645], [5.365, 3.047, 12.608], [8.394, 4.509, 5.142], [8.338, 4.94, 8.391], [3.43, 1.327, 7.34], [1.965, 6.646, 8.626], [0.536, 7.417, 8.683], [7.022, 8.995, 11.23], [4.382, 4.26, 7.944], [9.32, 4.229, 9.453], [0.031, 8.687, 7.812], [7.431, 8.528, 7.388], [2.233, 9.767, 9.59], [2.843, 9.152, 11.975], [7.407, 7.835, 15.328], [0.649, 3.451, 6.063], [0.347, 5.81, 5.353], [7.069, 9.773, 9.798], [4.195, 2.248, 6.253], [9.213, 5.822, 5.668], [9.158, 5.789, 7.295], [6.417, 3.451, 11.49], [9.852, 1.128, 5.82], [3.939, 6.674, 12.086], [1.485, 2.733, 11.695], [8.248, 0.815, 5.992], [3.086, 7.684, 8.007], [8.273, 8.459, 5.973], [10.147, 2.132, 8.095], [9.638, 9.923, 12.762], [4.508, 3.307, 9.28], [3.798, 1.894, 8.812], [9.244, 2.216, 12.051], [0.266, 9.688, 11.567], [5.029, 6.578, 9.849], [9.155, 1.026, 22.593], [5.231, 9.863, 23.294], [6.108, 3.681, 18.049], [3.958, 2.72, 24.491], [5.43, 6.184, 22.981], [9.914, 0.21, 16.598], [9.49, 7.92, 22.122], [2.601, 4.416, 20.814], [1.758, 0.576, 18.83], [7.285, 5.685, 19.132], [1.873, 9.39, 21.156], [2.851, 7.746, 24.238], [10.408, 0.493, 20.611], [1.063, 4.396, 22.798], [5.324, 2.65, 22.951], [7.785, 0.984, 24.129], [0.393, 6.392, 22.781], [7.434, 10.475, 16.528], [4.202, 3.745, 19.744], [8.481, 1.406, 20.539], [2.611, 4.399, 24.1], [3.412, 9.701, 24.686], [8.914, 3.576, 22.299], [7.165, 6.984, 21.875], [10.492, 2.594, 23.058], [2.336, 0.783, 20.755], [6.03, 8.132, 23.783], [6.879, 5.971, 24.478], [3.817, 4.303, 22.455], [6.345, 4.369, 22.574], [4.542, 1.829, 14.904], [8.745, 9.504, 24.091], [1.156, 8.341, 23.328], [0.059, 9.957, 18.575], [4.103, 0.956, 19.742], [5.961, 10.189, 19.887], [5.302, 5.41, 18.948], [8.006, 7.605, 23.652], [6.543, 1.745, 19.822], [9.154, 2.653, 24.611], [5.354, 10.207, 17.943], [1.48, 2.729, 24.663], [1.581, 6.155, 24.542], [1.135, 0.737, 23.123], [4.877, 9.356, 21.238], [8.224, 7.391, 20.064], [2.071, 8.579, 14.739], [4.511, 6.215, 20.578], [10.242, 9.834, 22.529], [3.884, 7.773, 22.579], [1.249, 9.102, 17.175], [8.027, 4.213, 17.663], [6.168, 0.04, 24.869], [3.262, 10.179, 17.767], [7.815, 10.051, 20.769], [9.751, 5.257, 18.159], [3.743, 5.13, 17.483], [3.192, 7.937, 20.681], [4.011, 3.507, 13.908], [1.864, 2.588, 21.395], [7.917, 4.297, 23.976], [6.588, 8.351, 19.121], [6.448, 0.922, 22.564], [1.911, 6.356, 21.252], [2.602, 0.634, 16.002], [6.678, 2.736, 24.459], [9.309, 6.029, 23.988], [3.834, 0.924, 22.615], [4.036, 6.012, 24.5], [6.424, 8.686, 17.064], [2.71, 1.12, 24.262], [9.949, 7.319, 15.756], [8.399, 2.356, 16.73], [3.42, 1.916, 15.982], [3.347, 6.711, 15.576], [5.459, 9.047, 11.712], [4.407, 5.787, 16.298], [10.143, 9.319, 14.119], [4.421, 8.307, 13.916], [5.504, 6.634, 17.022], [9.821, 8.41, 19.478], [8.226, 7.689, 17.528], [9.078, 3.4, 19.505], [9.672, 5.706, 20.642], [4.92, 4.915, 15.172], [8.575, 0.857, 16.99], [3.407, 8.495, 18.841], [8.494, 7.073, 16.116], [2.673, 3.174, 15.553], [3.464, 8.218, 15.106], [0.459, 8.83, 15.561], [4.231, 8.934, 16.205], [4.023, 1.956, 17.413], [0.986, 4.266, 19.609], [8.15, 5.549, 16.146], [8.77, 0.707, 18.567], [10.032, 4.68, 19.547], [5.042, 2.387, 18.881]]}, "structure_after_r2SCAN": {"cell_angstrom": [10.5, 10.5, 30.0], "elements": "O O O Si O O O Si Si Si O O O O Si O O O O O O O O O O Si Si O O O Si Si O Si O O Si O O O Si Si Si O Si O O Si O O O O O O O O Si O Si O O Si Si O Si O Si Si O Si O O O Hf O O Hf O O Hf O O O Hf O O Hf Hf Hf O O Hf Hf O O O Hf Hf O O O O O O O Hf O Hf Hf Hf O O O O O O O Hf O O Hf O O Hf O Hf O O O Hf Hf O Hf O O O O O O O O Hf Hf O O P O O P O O O O O O O O P O P O P Al O O O O O P Al", "tags": "10011101101011011000001010011010111000100000101001110010001011000011011122122111111212222111221121222212211112121222111122112111111121211222212111111111111111111111111111", "positions_angstrom": [[9.414, 0.873, 13.056], [8.244, 7.063, 5.131], [1.873, 1.411, 6.95], [3.779, 5.833, 10.694], [8.064, 9.504, 12.197], [2.351, 6.274, 10.12], [1.326, 9.439, 7.22], [6.542, 6.158, 10.449], [10.16, 2.821, 9.532], [7.905, 9.722, 8.427], [7.789, 2.797, 12.113], [9.821, 8.393, 6.41], [7.267, 7.371, 11.17], [2.536, 3.367, 12.608], [4.308, 3.884, 6.34], [1.853, 1.06, 11.595], [5.928, 2.899, 10.012], [9.495, 9.501, 8.756], [7.973, 9.884, 5.216], [5.726, 4.216, 5.616], [7.394, 2.097, 5.484], [3.8, 10.243, 7.445], [0.01, 3.036, 12.425], [7.485, 3.846, 7.533], [7.355, 5.919, 9.115], [7.238, 3.66, 5.92], [0.405, 1.994, 6.7], [1.152, 3.111, 10.141], [6.504, 4.948, 11.505], [1.698, 5.361, 7.686], [4.062, 8.234, 12.371], [2.68, 9.256, 8.067], [3.836, 4.226, 10.466], [1.719, 9.995, 11.145], [9.434, 1.731, 10.493], [7.784, 0.582, 7.546], [1.443, 4.853, 6.156], [3.001, 4.612, 5.645], [5.322, 2.864, 12.647], [8.394, 4.509, 5.142], [8.338, 4.94, 8.391], [3.43, 1.327, 7.34], [1.965, 6.646, 8.626], [0.536, 7.417, 8.683], [6.932, 8.934, 11.246], [4.382, 4.26, 7.944], [9.314, 4.206, 9.451], [0.031, 8.687, 7.812], [7.431, 8.528, 7.388], [2.202, 9.738, 9.595], [2.774, 9.085, 11.985], [6.778, 7.345, 15.355], [0.649, 3.451, 6.063], [0.347, 5.81, 5.353], [7.014, 9.663, 9.781], [4.195, 2.248, 6.253], [9.213, 5.822, 5.668], [9.158, 5.789, 7.295], [6.384, 3.33, 11.543], [9.852, 1.128, 5.82], [3.892, 6.613, 12.132], [1.429, 2.648, 11.7], [8.248, 0.815, 5.992], [3.086, 7.684, 8.007], [8.273, 8.459, 5.973], [10.147, 2.132, 8.095], [9.568, 9.789, 12.756], [4.503, 3.298, 9.284], [3.798, 1.894, 8.812], [9.229, 2.11, 12.071], [0.217, 9.543, 11.585], [5.042, 6.484, 9.918], [8.421, 0.44, 22.676], [4.497, 9.276, 23.377], [5.469, 3.161, 18.152], [3.223, 2.134, 24.574], [4.696, 5.597, 23.064], [9.286, -0.178, 16.689], [8.746, 7.343, 22.202], [1.936, 3.885, 20.866], [1.072, 0.013, 18.864], [6.607, 5.195, 19.213], [1.155, 8.835, 21.252], [2.116, 7.16, 24.321], [9.729, -0.016, 20.689], [0.329, 3.81, 22.881], [4.59, 2.064, 23.034], [7.05, 0.397, 24.212], [-0.341, 5.806, 22.864], [6.809, 10.012, 16.565], [3.503, 3.196, 19.748], [7.792, 0.852, 20.614], [1.876, 3.813, 24.184], [2.677, 9.114, 24.769], [8.168, 2.969, 22.378], [6.428, 6.407, 21.959], [9.758, 2.008, 23.141], [1.616, 0.226, 20.806], [5.296, 7.545, 23.866], [6.145, 5.384, 24.562], [3.083, 3.717, 22.539], [5.611, 3.782, 22.657], [4.227, 1.207, 14.938], [8.01, 8.918, 24.175], [0.422, 7.755, 23.411], [-0.612, 9.408, 18.579], [3.403, 0.403, 19.774], [5.267, 9.619, 19.979], [4.624, 4.866, 18.988], [7.272, 7.019, 23.736], [5.844, 1.187, 19.928], [8.419, 2.067, 24.694], [4.74, 9.685, 18.024], [0.746, 2.143, 24.746], [0.847, 5.568, 24.625], [0.4, 0.151, 23.206], [4.164, 8.766, 21.316], [7.577, 6.874, 20.195], [1.648, 7.883, 14.781], [3.705, 5.619, 20.591], [9.508, 9.247, 22.613], [3.15, 7.187, 22.663], [0.607, 8.602, 17.16], [7.374, 3.77, 17.724], [5.434, -0.546, 24.952], [2.634, 9.673, 17.813], [7.127, 9.489, 20.874], [9.09, 4.772, 18.31], [3.16, 4.724, 17.385], [2.467, 7.392, 20.758], [3.892, 2.962, 13.945], [1.239, 2.029, 21.474], [7.183, 3.71, 24.06], [6.0, 7.837, 19.173], [5.714, 0.336, 22.648], [1.184, 5.796, 21.355], [2.193, 0.025, 15.918], [5.944, 2.149, 24.542], [8.575, 5.443, 24.072], [3.1, 0.338, 22.698], [3.302, 5.425, 24.583], [5.862, 8.208, 17.127], [1.976, 0.533, 24.345], [9.338, 6.889, 15.629], [7.728, 1.896, 16.868], [3.006, 1.316, 15.913], [3.269, 6.142, 15.213], [5.395, 8.974, 11.835], [4.042, 5.256, 16.273], [9.896, 9.045, 14.1], [4.066, 8.242, 14.025], [5.059, 6.087, 17.101], [9.17, 7.896, 19.599], [7.727, 7.28, 17.518], [8.355, 2.882, 19.589], [8.977, 5.139, 20.793], [4.69, 4.24, 15.35], [7.928, 0.394, 17.082], [2.719, 8.031, 18.95], [7.918, 6.627, 16.11], [2.316, 2.568, 15.4], [3.09, 7.718, 15.09], [0.014, 8.266, 15.5], [3.663, 8.266, 16.382], [3.452, 1.398, 17.409], [0.272, 3.682, 19.74], [7.611, 5.1, 16.209], [8.069, 0.151, 18.657], [9.33, 4.131, 19.674], [4.385, 1.834, 18.934]]}, "run_times": ["melt and quench of 2 cells with the learned potential PET-MAD, 64 runs (170 atoms): 2,314 to 6,516 s each on 4 vCPUs (AMD EPYC, Intel Xeon).", "r²SCAN relaxation, 128 runs (170 atoms): 113 to 1,440 s each on 16 vCPUs (AMD EPYC, Intel Xeon).", "HSE06 single point, 3 runs (170 atoms): 576 to 967 s each on 16 vCPUs (AMD EPYC, Intel Xeon)."]}